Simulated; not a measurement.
{"formula": "Tl3Cu3Ta2S8", "space_group": "C2", "property": "band gap", "method": {"name": "HSE06, without phonons or spin–orbit coupling, but for the values that name the coupling", "program": "dft", "known_error": "In our tests on 56 compounds of Tl, Pb or Bi, HSE06 without spin–orbit coupling missed the measured gap by 0.5 eV on average, and was usually too wide."}, "notes": ["The change that spin–orbit coupling makes to the gap is from HSE06 made self-consistent with it.", "In our tests on 16 gaps under 4 eV, HSE06 with the coupling was 0.2 eV narrower than measured on average, and it can be 1 eV narrower in an ionic crystal.", "Coordinates of k are in the reciprocal axes of the conventional cell."], "values": {"band_gap_eV": 2.62, "gap_type": "indirect", "valence_top_at": "zone-boundary point k = (0.5, 0.5, 0)", "conduction_bottom_at": "Γ", "least_direct_gap_eV": 3.0, "least_direct_gap_at": "Γ", "band_gap_with_spin_orbit_eV": 2.41, "least_direct_gap_with_spin_orbit_eV": 2.78}, "structure": {"cell": {"a": 19.234, "b": 5.514, "c": 7.237, "beta": 96.31}, "sites": [["Tl", "2a", 0, 0, 0], ["Tl", "4c", 0.1785, 0.5091, 0.2071], ["Cu", "2b", 0, 0.747, 0.5], ["Cu", "4c", 0.1263, 0.2452, 0.6808], ["Ta", "4c", 0.1317, 0.7449, 0.6911], ["S", "4c", 0.0383, 0.5094, 0.7564], ["S", "4c", 0.0945, 0.9798, 0.436], ["S", "4c", 0.1663, 1.0016, 0.9319], ["S", "4c", 0.2191, 0.4918, 0.6293]], "relaxed_in": "r²SCAN+rVV10", "starting_structure": "a calculated one from the Materials Project"}, "ground_state": {"method": "r²SCAN+rVV10", "program": "dft", "energy_above_hull_meV_per_atom": 0, "band_gap_eV": 1.95, "band_gap_with_spin_orbit_eV": 1.73, "magnetic_order": "none"}, "run_times": {"this_property": ["HSE06 single point with band energies, 2 runs (16 atoms): 22 s (15 k-points, bands at 2 k-points) and 60 s (30 k-points, bands at 5 k-points) on 16 vCPUs (AMD EPYC).", "HSE06+SOC single point with band energies (16 atoms, 15 k-points, bands at 2 k-points): 3.1 min on 32 vCPUs (AMD EPYC).", "Together these used 2.0 vCPU-hours."]}}